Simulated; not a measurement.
{"formula": "SnS2", "space_group": "R-3m", "property": "Mössbauer parameters", "of": {"nucleus": "119Sn"}, "method": {"name": "r²SCAN+rVV10", "program": "dft", "known_error": "In our tests its isomer shifts missed 27 measured ones by 0.12 mm/s on average, and its splittings were typically a quarter off, and too large for tin(II)."}, "notes": ["The parameters are for atoms at rest. Velocities are for the γ ray of 23.87 keV. The splitting has the sign of eQVzz, for the excited level's tabulated quadrupole moment Q of −132 mb (Stone, IAEA, INDC(NDS)-0833, 2021).", "The isomer shift is against CaSnO₃ or SnO₂, from the density at the nucleus by a straight line that is fitted to the measured shifts of 27 sites. How well it ranks similar crystals hasn't been tested.", "Spin–orbit coupling is left out, which can move the gradients at and beside Sn. In our tests it moved some heavy elements' by next to nothing, and Bi's in Bi₂Se₃ by over half.", "The remaining notes are on the crystal's structure and ground state.", "A crystal with this formula and space group has been made, but this one began from another, predicted structure, and needn't have the same arrangement of atoms.", "The gap in r²SCAN+rVV10 is typically 20 to 30% too narrow, by our tests."], "values": {"sites": {"Sn": {"isomer_shift_mm_per_s": 1.08, "quadrupole_splitting_mm_per_s": -0.09, "Vzz_1e21_V_per_m2": 1.05, "asymmetry": 0, "Vzz_axis": "along c"}}}, "structure": {"cell": {"a": 3.661, "c": 35.928}, "sites": [["Sn", "6c", 0, 0, 0.0829], ["S", "6c", 0, 0, 0.2097], ["S", "6c", 0, 0, 0.3755]], "relaxed_in": "r²SCAN+rVV10", "starting_structure": "a calculated one from the Open Quantum Materials Database"}, "ground_state": {"method": "r²SCAN+rVV10", "program": "dft", "energy_above_hull_meV_per_atom": 0, "magnetic_order": "none"}, "notes_on_the_results": {"notes": ["By Löwdin's projections, Sn's valence shell holds 1.17 s and 2.00 p electrons, of which the p orbital along the axis of Vzz holds 0.66 electrons, and the two across it 0.67 each on average. These counts move charge from anions to cations, so they compare only between sites with like neighbours, and to about 0.03 electron. In our tests an imbalance of under 0.2 electron followed the gradient poorly. In a few test crystals an s electron was worth about +3.6 mm/s of shift, and a p electron −0.4."]}, "run_times": {"this_property": ["r²SCAN+rVV10 single point with electric field gradients (6 atoms, 338 k-points): 7 s on 4 vCPUs (AMD EPYC).", "r²SCAN+rVV10 single point (6 atoms, 338 k-points): 12 s on 4 vCPUs (AMD EPYC).", "Together these used 76 vCPU-seconds."]}}